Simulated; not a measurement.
{"series": "A molecule parts over two of the surface's atoms (the proton's relay: none; the surface: zinc-blende ZnS(110), with one H₂S for each top Zn, a third of them split into SH and H; the atoms to which its halves are drawn: Zn and SH)", "what_changes": "the etchant", "about": "These values are gathered from the members' own records, and the series may have further members that aren't given here. A pair of members is compared in the methods that have both. The methods disagree on it if two put it in opposite orders, each by more than any stated margin, and it's otherwise too close to tell if one is within that margin. Signs are counted likewise. A percentage is null where the mean size is within the margin. Agreement between methods doesn't show that they're right.", "quantities": [{"quantity": "the largest rise on the whole way from the reactants to the products, any desorption included, in eV", "methods_and_checks": ["Plane-wave PAW DFT on slabs in the DFT code, with no zero-point terms. A learned potential proposed the structures, r²SCAN+rVV10 converged them, and any other method is a single point on those. This sort of step hasn't been checked against measurements. Where 17 saddles from the same search were set against experiments, mostly for small molecules on silicon and metals, r²SCAN+rVV10's energy from the gas was off by 0.38 eV on average (70% of their mean size), and too low in 16. RPBE has no dispersion term, so can put a state that dispersion binds, as it does a large adsorbed molecule, far too high. The methods' agreement is therefore also counted without it."]}, {"quantity": "the adsorption energy, in eV", "methods_and_checks": ["Plane-wave PAW DFT on slabs in the DFT code, with no zero-point terms. A learned potential proposed the structures, r²SCAN+rVV10 converged them, and any other method is a single point on those. This sort of step hasn't been checked against measurements. Where 17 saddles from the same search were set against experiments, mostly for small molecules on silicon and metals, r²SCAN+rVV10's energy from the gas was off by 0.38 eV on average (70% of their mean size), and too low in 16. RPBE has no dispersion term, so can put a state that dispersion binds, as it does a large adsorbed molecule, far too high. The methods' agreement is therefore also counted without it."], "members": [{"member": "HBr", "note": "Its own record lists a doubt.", "r²SCAN+rVV10": -0.4, "HSE06-D3(BJ)": -0.41, "rev-vdW-DF2": -0.35, "RPBE": 0.05, "ωB97M-V": -0.28}, {"member": "HCl", "note": "Its own record lists a doubt.", "rev-vdW-DF2": -0.33, "RPBE": 0.0, "ωB97M-V": -0.34}, {"member": "HF", "note": "Its own record lists a doubt. Its path frees another of the surface's groups than the named one. Its path starts after some of the surface's atoms have changed their bonds, whose barrier wasn't calculated.", "HSE06-D3(BJ)": -0.4, "rev-vdW-DF2": -0.41, "RPBE": -0.16, "ωB97M-V": -0.42}]}, {"quantity": "the reaction energy, in eV", "methods_and_checks": ["Plane-wave PAW DFT on slabs in the DFT code, with no zero-point terms. A learned potential proposed the structures, r²SCAN+rVV10 converged them, and any other method is a single point on those. This sort of step hasn't been checked against measurements. Where 17 saddles from the same search were set against experiments, mostly for small molecules on silicon and metals, r²SCAN+rVV10's energy from the gas was off by 0.38 eV on average (70% of their mean size), and too low in 16. RPBE has no dispersion term, so can put a state that dispersion binds, as it does a large adsorbed molecule, far too high. The methods' agreement is therefore also counted without it."], "members": [{"member": "HBr", "note": "Its own record lists a doubt. It's to the lowest product found. The path's own is -0.57 eV in r²SCAN+rVV10.", "r²SCAN+rVV10": -0.59, "HSE06-D3(BJ)": -0.59, "rev-vdW-DF2": -0.53, "RPBE": -0.54, "ωB97M-V": -0.63}, {"member": "HCl", "note": "Its own record lists a doubt. It's to the lowest product found. The path's own is -0.40 eV in r²SCAN+rVV10.", "r²SCAN+rVV10": -0.41, "HSE06-D3(BJ)": -0.35, "RPBE": -0.44, "ωB97M-V": -0.45}, {"member": "HF", "note": "Its own record lists a doubt. Its path frees another of the surface's groups than the named one. Its path starts after some of the surface's atoms have changed their bonds, whose barrier wasn't calculated. It's to the lowest product found, which is at another bond or site than the path.", "r²SCAN+rVV10": 0.11, "HSE06-D3(BJ)": 0.34, "rev-vdW-DF2": 0.13, "RPBE": -0.07, "ωB97M-V": 0.19}, {"member": "HI", "note": "Its own record lists a doubt. It's to the lowest product found. The path's own is -0.68 eV in r²SCAN+rVV10, from a higher form of the surface. This value counts from a form of the surface 0.08 eV below the prepared one in r²SCAN+rVV10. ", "r²SCAN+rVV10": -0.62, "HSE06-D3(BJ)": -0.72, "rev-vdW-DF2": -0.56, "RPBE": -0.52, "ωB97M-V": -0.67}]}]}